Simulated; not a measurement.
{"formula": "SrFeOsO6", "space_group": "P312", "property": "optical response and colour of a metal", "method": {"name": "r²SCAN+U (U = 2.5 eV on Fe)", "program": "dft", "known_error": "In our tests on 21 metals, its reflectance near 633 nm missed the measured one by 4 percentage points in the median, but by 19 to 28 in copper, TiN and AuAl₂, and in an earlier test by 38 in VN."}, "notes": ["The spectrum is that of independent particles, without local fields or spin–orbit coupling. The free electrons' damping isn't calculated, but taken as 0.1 eV. The transitions between bands are smeared by 0.1 eV, and their lifetimes, which would smooth peaks and dips, are left out.", "A reflectance is a flat surface's at normal incidence, and the colour is that of its mirror reflection in daylight. They and ε are means over polarisations. The film is free-standing and has that mean ε, and the sunlight is AM1.5G. The sphere is far smaller than the wavelength, and a value for a range is a mean over photon energy. The dip is the lowest clear local minimum from 390 to 750 nm, and its place is only rough.", "These are the figures of the magnetic order that is given, and can change much with that order. The plasma energy and colour can be far off if the moments are false.", "The remaining notes are on the crystal's structure and ground state.", "The magnetic orders were compared without spin–orbit coupling, which is strong on Os, and can change which is lowest.", "r²SCAN+U can choose the wrong magnetic order, or give one to a crystal that really has none."], "caution": "Some of these results are doubtful; see the notes after them.", "values": {"unscreened_plasma_energy_of_free_electrons_eV": null, "polarisation_of_plasmon_and_onset": "none, as they are those of the mean ε", "lowest_plasmon_eV": null, "interband_onset_eV": null, "reflectance_percent": {"450 nm": 29, "550 nm": 23, "633 nm": 20, "650 nm": 19}, "permittivity_at_633_nm": {"ε1": 6.2, "ε2": 1.8}, "dip_in_reflectance": {"wavelength_nm": 660, "reflectance_percent": 19}, "interband_ε2": {"0.5 eV": 7.9, "0.75 eV": 2.5, "1 eV": 0.09, "1.25 eV": 0.25, "1.5 eV": 2.1, "2 eV": 1.8, "3 eV": 8.2, "5 eV": 4.0}, "colour_CIELAB": {"L*": 55, "a*": 0, "b*": -8, "C*": 8}, "sunlight_absorbed_by_an_opaque_piece_percent": 77, "daylight_through_a_10_nm_film_percent": 69, "width_of_hyperbolic_range_eV": 0.0, "absorption_of_a_small_sphere_in_water_um2_per_um3": {"400 to 700 nm": 8.5, "700 to 1350 nm": 1.9}, "mean_interband_ε2_from_800_to_2500_nm": 1.7}, "structure": {"cell": {"a": 5.206, "c": 5.274}, "sites": [["Sr", "1a", 0, 0, 0], ["Fe", "1d", "1/3", "2/3", 0.5], ["Os", "1f", "2/3", "1/3", 0.5], ["O", "6l", 0.3902, 0.0176, 0.7012]], "relaxed_in": "r²SCAN+U (U = 2.5 eV on Fe)", "starting_structure": "a calculated one from the Alexandria database"}, "ground_state": {"method": "r²SCAN+U", "program": "dft", "energy_above_hull_meV_per_atom": 41, "magnetic_order": "ferrimagnetic", "kind_of_order_is_decided_in_this_method": false}, "notes_on_the_results": {"notes": ["In this method it is a semimetal, whose few free carriers depend on how the Fermi level is smeared. Their plasma energy comes out about 0.4 eV (0.4 across c and 0.5 along c), which is too rough to count as a value, and the plasmon gets none either.", "Up to 8 eV, the mean ε₂ of the transitions between bands has local peaks of 3.9 at 1.7 eV, 8.9 at 3.1 eV and 4.1 at 5.0 eV. It is already over 1 at 0.3 eV, the lowest energy that is looked at, so no onset is given. But it falls under 1 higher up. Counting only energies below 5 eV, it stays there longest from 0.86 eV, and that stretch ends at 1.42 eV.", "Between 0.5 and 5 eV, a small sphere of it in water absorbs with its most prominent peak at 3.75 eV, where its cross-section for each volume is 45 μm² per μm³ and ε is 0.65 + 3.6i for the polarisation that absorbs most. The sphere's plasmon needs ε₁ near −3.5 and a small ε₂.", "From 0.46 eV to 0.81 eV, ε₁ is negative for one polarisation and positive for another. But to count as hyperbolic it has to be larger in size than ε₂ in both, and no such range is 0.05 eV wide. Within that stretch it comes nearest at 0.52 eV, where ε is −6.4 + 9.7i across c and 1.3 + 1.3i along c.", "The remaining notes are on the crystal's structure and ground state.", "The magnetic order is undecided, since the lowest states are too close to rank with confidence.", "The crystal comes out as a metal with its U, which suits insulators: a U favours moments, and an order of charges or orbitals that would open a gap can be missed."]}, "run_times": {"this_property": ["r²SCAN+U single point with independent-particle optics (9 atoms, 720 k-points, 95 bands, k·p interpolation between the k-points, spin-polarised): 2.1 min on 16 vCPUs (Intel Xeon)."]}}